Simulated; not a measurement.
{"formula": "Ba2AgAu4Sb3", "space_group": "P-4m2", "property": "band gap", "method": {"name": "HSE06, without phonons or spin–orbit coupling, but for the values that name the coupling", "program": "dft", "known_error": "In our tests HSE06 closed several narrow gaps, of up to 0.3 eV, and an optical one of 0.75 eV. A zero can also be false where the real crystal has a lower symmetry."}, "values": {"band_gap_eV": 0.0, "band_gap_with_spin_orbit_eV": 0.0}, "structure": {"cell": {"a": 4.818, "c": 11.008}, "sites": [["Ba", "2g", 0, 0.5, 0.2547], ["Ag", "1a", 0, 0, 0], ["Au", "1c", 0.5, 0.5, 0.5], ["Au", "1d", 0, 0, 0.5], ["Au", "2g", 0, 0.5, 0.8758], ["Sb", "1b", 0.5, 0.5, 0], ["Sb", "2g", 0, 0.5, 0.6305]], "relaxed_in": "r²SCAN+rVV10", "starting_structure": "a calculated one from the Alexandria database"}, "ground_state": {"method": "r²SCAN+rVV10", "program": "dft", "energy_above_hull_meV_per_atom": 34, "band_gap_eV": 0.0, "band_gap_with_spin_orbit_eV": 0.0, "magnetic_order": "none"}, "notes_on_the_results": {"notes": ["When HSE06 is made self-consistent with spin–orbit coupling, there is still no gap."]}, "run_times": {"this_property": ["HSE06 single point with band energies (10 atoms, 64 k-points, bands at 5 k-points): 47 s on 16 vCPUs (AMD EPYC).", "r²SCAN+SOC single point with band energies (10 atoms, 100 k-points, with a search for the band edges over many further k-points): 51 s on 16 vCPUs (AMD EPYC).", "HSE06+SOC single point with band energies (10 atoms, 64 k-points, bands at 1 k-point): 2.8 min on 32 vCPUs (AMD EPYC).", "r²SCAN single point, 2 runs (10 atoms): 9 s (32 k-points) and 31 s (384 k-points) on 4 vCPUs (AMD EPYC).", "r²SCAN single point with band energies (10 atoms, 192 k-points, bands at 101 k-points): 18 s on 16 vCPUs (AMD EPYC).", "Together these used 2.1 vCPU-hours."]}}